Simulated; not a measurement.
{"title": "HF breaking its H–F bond, on bare Ru(0001)", "sort": "an etchant's dissociation", "process": "chemical etching, by neutral molecules or atoms in a vacuum, with no ions, light or solvent", "equation": "the surface + HF(g) → F (on 3 Ru) + H (on 3 Ru)", "notation": "A star marks an atom that is bound to the rest of the solid, a dot a dangling bond, and (g) one molecule or atom in the gas.", "surface": "bare Ru(0001).", "molecules": ["HF, hydrogen fluoride"], "series": [{"series": "A molecule breaks one of its bonds on a bare surface (the surface: bare Ru(0001))", "what_changes": "the etchant", "here": "HF"}, {"series": "A molecule breaks one of its bonds on a bare surface (the etchant: HF)", "what_changes": "the surface and its site", "here": "bare Ru(0001)"}], "method": {"slab": "The slab was cut from the bulk crystal, with 4 atomic layers. The lowest 2 are held at the bulk's places. For this record DFT relaxed all but the 32 held atoms of the slab's 64 (Ru₆₄), in a periodic cell of 10.79 by 10.79 Å at 120° (1.01 nm²) that is 22.5 Å high.", "dft": "Plane-wave PAW DFT, with a cutoff of 570 eV (around which the plane waves fade out), a 3×3 mesh of k-points shifted from Γ by 0.5 and 0.5 of a step, Gaussian smearing of 0.2 eV and a dipole correction. Each gas is one molecule in a box, at the same cutoff. Structures were converged on r²SCAN+rVV10's own forces, to 0.03 eV/Å unless a doubt says otherwise, by our optimiser, in which a learned potential only chooses the next point. Each energy is then a single point with a search for lower electronic states, magnetic ones included. The values in rev-vdW-DF2 and RPBE are such single points on r²SCAN+rVV10's structures, and not those methods' own minima or saddles. RPBE has no dispersion term, so can put a state that dispersion binds, as it does a large adsorbed molecule, far too high.", "search": "Paths were searched with the potential PET-MAD (PET-MAD-S 1.6, learned from r²SCAN without spin), with D3(BJ) added. From 1 choice of reacting atoms it relaxed 95 poses with the bonds half made, tried to climb from 1 of them to saddles, and drove the bonds from 10 other starts, and found 11 paths, repeats included. 3 of the lowest paths were then tried in DFT. The record gives one that runs downhill from the gas if there is one, and otherwise the lowest, preferring those without side reactions. Each saddle has a negative curvature in DFT, and was followed down on both sides. A lower path, or another reaction altogether, may exist. Any barrier between the gas and the path's start wasn't searched for in DFT. Beside those counts, a second search from 21 new starts, with another learned potential, offered DFT one further path. The lowest product was sought from poses of the whole gas, and then by 411 relaxations in another learned potential, with the fragments set down at random sites or as in like cases' products. DFT relaxed 4 of the forms that those searches gave. The times that are listed leave out those searches' runs on the potentials.", "zero_point_terms": "They are harmonic, from the vibrations of 4 atoms at and around the reacting bonds, with all the others held.", "warnings": "The optimiser's points go through the program's interface for dynamics, which can warn of a trajectory's energy whenever the search jumps to an unrelated structure. A real change of electronic state at a given structure shows against its single point, and is then listed as a doubt."}, "known_errors": ["This sort of step hasn't been checked against measurements. Where 17 saddles from the same search were set against experiments, mostly for small molecules on silicon and metals, r²SCAN+rVV10's energy from the gas was off by 0.38 eV on average (70% of their mean size), and too low in 16. In a related check of 14 measured bonds of H, O, Cl and I atoms to metals, r²SCAN+rVV10 overbound by a mean 12% (28% in the four with a halogen), where RPBE erred by 5%.", "In a random 44 steps with a whole barrier, a harder search from another seed moved that by a mean 0.04 eV (3%), and lowered no highest saddle by over 0.05 eV, but in two it found only a barrier 0.3 or 0.5 eV (5 or 48%) higher. Of eight with a partial or stray path, it lowered one by 1.05 eV (75% of those barriers' mean). Of 11 with no barrier, it gave a saddle in one. ", "Energies are electronic ones, extrapolated to no smearing, with no zero-point, thermal or entropy terms and no spin–orbit coupling. They hold for this slab and coverage, and the slab's size wasn't varied for this case."], "reacting_bonds": {"mechanism_searched": "One H–F bond parts. The halves were drawn towards open atoms of the surface, but are free to end anywhere, or to part further.", "site_and_mechanism": "with F drawn to Ru and H to Ru", "bonds_to_break": ["F65–H66"], "pairs_that_the_search_drew_together": ["Ru49–F65", "Ru50–H66"]}, "outcome": "One saddle was found on the path. The lowest product found is another form of F (on 3 Ru) + H (on 3 Ru).", "values": [{"quantity": "barrier", "definition": "The energy of the saddle less that of the path's start.", "eV": {"r²SCAN+rVV10": 0.38, "rev-vdW-DF2": 0.36, "RPBE": 0.46}, "agreement": "The slab's 2 methods with dispersion span 0.02 eV, or 5% of r²SCAN+rVV10's value.", "zero_point_term_to_add_eV": {"r²SCAN+rVV10": -0.16}}, {"quantity": "saddle's energy from the gas", "definition": "The energy of the saddle less that of the reactants apart. It's negative where the saddle lies below the gas's level.", "eV": {"r²SCAN+rVV10": 0.05, "rev-vdW-DF2": 0.15, "RPBE": 0.55}, "agreement": "The slab's 2 methods with dispersion agree on the sign, and span 0.10 eV. RPBE, without dispersion, has the same sign as r²SCAN+rVV10.", "zero_point_term_to_add_eV": {"r²SCAN+rVV10": -0.13}}, {"quantity": "reverse barrier", "definition": "The energy of the saddle less that of the path's end.", "eV": {"r²SCAN+rVV10": 1.22, "rev-vdW-DF2": 1.06, "RPBE": 0.96}, "agreement": "The slab's 2 methods with dispersion span 0.16 eV, or 13% of r²SCAN+rVV10's value.", "zero_point_term_to_add_eV": {"r²SCAN+rVV10": -0.08}}, {"quantity": "largest rise", "definition": "Each method's own largest rise from one state to a later one, between the reactants and the products, among the states that it calculated. In r²SCAN+rVV10 it's from the path's start to the saddle.", "eV": {"r²SCAN+rVV10": 0.38, "rev-vdW-DF2": 0.36, "RPBE": 0.55}, "agreement": "The slab's 2 methods with dispersion span 0.02 eV, or 5% of r²SCAN+rVV10's value.", "zero_point_term_to_add_eV": {"r²SCAN+rVV10": -0.16}}, {"quantity": "adsorption energy", "definition": "The energy of the path's start less that of the reactants apart. It's negative where the gas binds, before it reacts. Only places near the reacting sites were searched.", "eV": {"r²SCAN+rVV10": -0.33, "rev-vdW-DF2": -0.2, "RPBE": 0.08}, "agreement": "The slab's 2 methods with dispersion agree on the sign, and span 0.13 eV, or 39% of r²SCAN+rVV10's value. RPBE, without dispersion, has the opposite sign to r²SCAN+rVV10.", "zero_point_term_to_add_eV": {"r²SCAN+rVV10": 0.03}}, {"quantity": "reaction energy", "definition": "The energy of the path's end less that of the reactants apart. It's negative where the step releases energy. The product is the minimum in which this path ends, and may not be the lowest.", "eV": {"r²SCAN+rVV10": -1.17, "rev-vdW-DF2": -0.9, "RPBE": -0.41}, "agreement": "The slab's 2 methods with dispersion agree on the sign, and span 0.27 eV, or 23% of r²SCAN+rVV10's value. RPBE, without dispersion, has the same sign as r²SCAN+rVV10.", "zero_point_term_to_add_eV": {"r²SCAN+rVV10": -0.05}}, {"quantity": "reaction energy to the lowest product found", "definition": "The energy of the same bond's splitting, to the lowest product of a separate search over sites and conformers, which a learned potential proposed and DFT relaxed. No path to that product was calculated. This case's series take this value. In it F65 is bonded to Ru53, Ru52 and Ru49; H66 is bonded to Ru62, Ru61 and Ru50.", "eV": {"r²SCAN+rVV10": -1.25, "rev-vdW-DF2": -0.99, "RPBE": -0.5}, "agreement": "The slab's 2 methods with dispersion agree on the sign, and span 0.26 eV, or 21% of r²SCAN+rVV10's value. RPBE, without dispersion, has the same sign as r²SCAN+rVV10."}], "rate_constants": {"about": "log₁₀ of rates in s⁻¹ over one saddle at one site, by harmonic transition-state theory. Each takes its method's energies, and r²SCAN+rVV10's quantum vibrations of the atoms that the zero-point terms cover, with those under 50 cm⁻¹ raised to that. The spread is that of the methods with dispersion. It isn't the whole error, since tunnelling, other paths, anharmonic motion and the other atoms' entropy are left out. None is given where a barrier is too low for the theory, or from a molecule that the method binds by under 3kT. They haven't been checked against measurements, and aren't rates of growth or etching.", "tables": [{"of": "From the gas over the saddle. It's for a free site and an ideal gas at 1 Torr, and holds while adsorbed molecules mostly desorb again. None is given where they would mostly fill the site.", "rates": [{"celsius": 25, "log10_per_second": {"r²SCAN+rVV10": 4.5, "rev-vdW-DF2": 2.8, "RPBE": -3.8}, "spread_in_decades": 1.7}, {"celsius": 250, "log10_per_second": {"r²SCAN+rVV10": 4.0, "rev-vdW-DF2": 3.0, "RPBE": -0.8}, "spread_in_decades": 1.0}, {"celsius": 600, "log10_per_second": {"r²SCAN+rVV10": 3.9, "rev-vdW-DF2": 3.3, "RPBE": 1.0}, "spread_in_decades": 0.6}]}, {"of": "From the path's start over the saddle. The molecule can desorb instead, so this doesn't rank gases by how readily they react.", "rates": [{"celsius": 25, "log10_per_second": {"r²SCAN+rVV10": 8.4, "rev-vdW-DF2": 8.7, "RPBE": null}, "spread_in_decades": 0.3}, {"celsius": 250, "log10_per_second": {"r²SCAN+rVV10": 9.9, "rev-vdW-DF2": 10.1, "RPBE": null}, "spread_in_decades": 0.2}, {"celsius": 600, "log10_per_second": {"r²SCAN+rVV10": 10.8, "rev-vdW-DF2": null, "RPBE": null}}]}, {"of": "Backwards from the path's end over the saddle.", "rates": [{"celsius": 25, "log10_per_second": {"r²SCAN+rVV10": -6.4, "rev-vdW-DF2": -3.6, "RPBE": -2.0}, "spread_in_decades": 2.8}, {"celsius": 250, "log10_per_second": {"r²SCAN+rVV10": 2.1, "rev-vdW-DF2": 3.8, "RPBE": 4.7}, "spread_in_decades": 1.7}, {"celsius": 600, "log10_per_second": {"r²SCAN+rVV10": 6.8, "rev-vdW-DF2": 7.7, "RPBE": 8.3}, "spread_in_decades": 0.9}]}]}, "states": {"about": "All of these are r²SCAN+rVV10's, unless a key names another method. An atom's number is its place in the cell, and a bonded neighbour is any atom within about 1.3 times the sum of the covalent radii, which at a saddle can be a mere contact. Energies count from the surface before the step, with any arriving gas far away. An imaginary wavenumber is from DFT's curvature along a direction that the optimiser's model gave, so its size is a lower limit. Stiff vibrations are the harmonic ones above 1300 cm⁻¹, of the atoms around the reacting bonds alone. Where a molecule has no bound empty level, its LUMO is a state of its box. A d band's centre is taken from 10 eV below the Fermi level to 5 eV above. The dipole is the whole cell's, and is positive where its positive end is on top.", "in_order": [{"state": "the surface before the step", "is": "a minimum", "bonded_neighbours_Å": {"Ru49": "9 Ru at 2.57 to 2.70", "Ru50": "9 Ru at 2.57 to 2.70"}, "bader_charges_e": {"Ru49": -0.06, "Ru50": -0.06}, "work_function_eV": 5.15, "d_band_centres_from_the_fermi_level_eV": {"Ru49": -1.65, "Ru50": -1.65}, "dipole_e_Å": 0.02}, {"state": "the arriving gas", "is": "a molecule of HF", "lengths_Å": {"F65–H66": 0.92}, "stiff_vibrations_per_cm": [4095], "bonded_neighbours_Å": {"F65": "H66 0.92", "H66": "F65 0.92"}, "bader_charges_e": {"F65": -0.72, "H66": 0.72}, "homo_lumo_gap_eV": {"r²SCAN+rVV10": 9.73}}, {"state": "the path's start", "is": "a minimum", "energy_eV": -0.33, "lengths_Å": {"F65–H66": 0.94, "Ru49–F65": 2.45, "Ru50–H66": 2.93}, "stiff_vibrations_per_cm": [3650], "bonded_neighbours_Å": {"Ru49": "9 Ru at 2.59 to 2.72", "Ru50": "9 Ru at 2.56 to 2.72", "F65": "H66 0.94", "H66": "F65 0.94"}, "bader_charges_e": {"Ru49": 0.06, "Ru50": -0.11, "F65": -0.75, "H66": 0.7, "sum over the atoms from the gas": -0.05}, "work_function_eV": 5.07, "dipole_e_Å": 0.06}, {"state": "the saddle", "is": "a saddle", "energy_eV": 0.05, "lengths_Å": {"F65–H66": 1.28, "Ru49–F65": 2.14, "Ru50–H66": 2.03}, "imaginary_wavenumber_per_cm": 1150, "bonded_neighbours_Å": {"Ru49": "F65 2.14, 9 Ru at 2.58 to 2.75", "Ru50": "9 Ru at 2.56 to 2.75", "F65": "Ru49 2.14", "H66": "none"}, "bader_charges_e": {"Ru49": 0.2, "Ru50": -0.03, "F65": -0.65, "H66": 0.19, "sum over the atoms from the gas": -0.46}, "work_function_eV": 5.41, "dipole_e_Å": -0.13}, {"state": "the path's end", "is": "a minimum", "energy_eV": -1.17, "lengths_Å": {"F65–H66": 3.25, "Ru49–F65": 2.28, "Ru50–H66": 1.89}, "bonded_neighbours_Å": {"Ru49": "H66 1.89, F65 2.28, 9 Ru at 2.60 to 2.76", "Ru50": "H66 1.89, 9 Ru at 2.58 to 2.76", "F65": "Ru53 2.23, Ru52 2.23, Ru49 2.28", "H66": "Ru61 1.89, Ru50 1.89, Ru49 1.89"}, "bader_charges_e": {"Ru49": 0.2, "Ru50": 0.03, "F65": -0.67, "H66": -0.27, "sum over the atoms from the gas": -0.94}, "work_function_eV": 5.27, "dipole_e_Å": -0.05, "other_bonds_since_the_reactants": "Ru49–H66, Ru52–F65, Ru53–F65 and Ru61–H66 formed"}]}, "structures": {"about": "Positions in Å of the reacting groups and the atoms that hold them, with the vacuum along +z. The minima and saddles are r²SCAN+rVV10's. The slab is periodic in its plane, so two bonded atoms may be printed a cell apart.", "the path's start": "Ru49 1.35 0.78 12.32; Ru50 -0.02 3.13 12.30; Ru52 2.70 -1.57 12.30; Ru53 4.06 0.78 12.30; Ru61 -1.37 0.79 12.30; F65 1.15 0.89 14.76; H66 0.34 1.36 14.61", "the saddle": "Ru49 1.36 0.77 12.32; Ru50 -0.03 3.15 12.32; Ru52 2.70 -1.57 12.30; Ru53 4.06 0.78 12.30; Ru61 -1.39 0.79 12.32; F65 0.85 1.07 14.37; H66 -0.06 1.60 13.63", "the path's end": "Ru49 1.37 0.77 12.33; Ru50 -0.01 3.15 12.33; Ru52 2.69 -1.54 12.30; Ru53 4.02 0.77 12.30; Ru61 -1.39 0.77 12.33; F65 2.76 -0.03 13.95; H66 -0.01 1.56 13.36"}, "run_times": ["search for the step's paths with the learned potential PET-MAD and D3(BJ) (66 atoms): 483 s on 16 vCPUs (AMD EPYC).", "starts for a second search with the learned potential PET-MAD and D3(BJ) (66 atoms): 202 s on 8 vCPUs (AMD EPYC).", "searches for saddles and their ends with a learned potential, and not DFT (66 atoms): 13 s on one shared H100.", "single points on a second search's paths with the learned potential PET-MAD and D3(BJ) (66 atoms): 19 s on 4 vCPUs (AMD EPYC).", "r²SCAN+rVV10 relaxation, with the learned potential PET-MAD choosing the steps, 7 runs (64 to 66 atoms): 107 to 337 s each on 16 vCPUs (AMD EPYC, AMD EPYC 9755, Intel Xeon 6975P-C).", "r²SCAN+rVV10 single point, with a search for lower electronic states, 10 runs (64 to 66 atoms): 767 to 1,594 s each on 16 vCPUs (AMD EPYC, AMD EPYC 9755).", "r²SCAN+rVV10 relaxation of a molecule in the DFT code, with the learned potential PET-MAD choosing the steps (2 atoms): 11 s on 8 vCPUs (AMD EPYC).", "r²SCAN+rVV10 single point of a molecule in the DFT code, with a search for lower electronic states (2 atoms): 17 s on 8 vCPUs (AMD EPYC).", "r²SCAN+rVV10 search for saddles and their ends in the DFT code, with the learned potential PET-MAD choosing the steps (66 atoms): 1,897 s on 16 vCPUs (AMD EPYC).", "rev-vdW-DF2 single point, with a search for lower electronic states, 2 runs (64 to 66 atoms): 366 to 467 s each on 16 vCPUs (AMD EPYC, AMD EPYC 9755).", "RPBE single point, with a search for lower electronic states, 2 runs (64 to 66 atoms): 370 to 479 s each on 16 vCPUs (AMD EPYC, AMD EPYC 9755).", "rev-vdW-DF2 single point of a molecule in the DFT code, with a search for lower electronic states (2 atoms): 9 s on 8 vCPUs (AMD EPYC).", "RPBE single point of a molecule in the DFT code, with a search for lower electronic states (2 atoms): 6 s on 8 vCPUs (AMD EPYC).", "rev-vdW-DF2 single points on 3 structures in the DFT code, with a search for lower electronic states (66 atoms): 1,120 s on 16 vCPUs (AMD EPYC).", "RPBE single points on 3 structures in the DFT code, with a search for lower electronic states (66 atoms): 1,164 s on 16 vCPUs (AMD EPYC).", "r²SCAN+rVV10 force constants by finite differences in the DFT code, 4 runs (64 to 66 atoms): 458 to 1,271 s each on 16 vCPUs (AMD EPYC).", "r²SCAN+rVV10 force constants by finite differences in the DFT code (2 atoms): 25 s on 8 vCPUs (AMD EPYC)."]}